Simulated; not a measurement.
{"formula": "Nb2RhAl3", "space_group": "P6_3/mmc", "property": "relaxed structure and formation energy", "method": {"name": "r²SCAN", "program": "dft", "known_error": "On alloys and other crystals with few anions or none in our tests, it missed measured formation enthalpies by 0.05 eV per atom and volumes by 1.5% on average. Its competing phases and elements may have used one too. Put on one zero, their energies agreed within 0.13 meV per atom in nine of ten, but about one magnetic run in fifty ended in another state."}, "notes": ["A learned potential took the relaxation's first steps, and DFT finished it. No distortion of lower symmetry was looked for, except any that an order of spins or orbitals brings, so the crystal may be unstable against one.", "The hull is built from a list of measured and predicted phases of these elements, in the same method. Most of those were relaxed by a learned potential and then loosely by DFT, which in a few left the potential's cell as it was.", "In our tests the cohesive energies of 22 transition metals missed by 0.4 eV per atom on average, and a compound carries its elements' errors in proportion.", "The states at the Fermi level are averaged over about 0.1 eV.", "The formation energy is relative to bcc Nb, fcc Rh and fcc Al.", "Our list of phases has no other structure of this formula, so none was compared."], "structure": {"cell": {"a": 5.203, "c": 7.885}, "sites": [["Nb", "4f", "1/3", "2/3", 0.0724], ["Rh", "2a", 0, 0, 0], ["Al", "6h", 0.8307, 0.6614, 0.25]], "relaxed_in": "r²SCAN", "before_relaxation": {"source": "a calculated one from the Open Quantum Materials Database", "space_group": "P6_3/mmc", "cell": {"a": 5.233, "c": 7.903}, "sites": [["Nb", "4f", "1/3", "2/3", 0.0729], ["Rh", "2a", 0, 0, 0], ["Al", "6h", 0.8301, 0.6602, 0.25]]}}, "values": {"formation_energy_eV_per_atom": -0.676, "energy_above_hull_meV_per_atom": 0, "cohesive_energy_eV_per_atom": 5.52, "band_gap_eV": 0.0, "states_at_fermi_level_per_eV_per_atom": 0.61, "unenhanced_sommerfeld_coefficient_mJ_per_K2_per_mol_of_atoms": 1.45, "density_g_per_cm3": 6.64, "volume_Å3_per_atom": 15.41, "magnetic_order": "none", "dimensions_of_bonding": 3, "is_polar": false, "nearest_neighbours_Å": {"Rh–Al": 2.49, "Nb–Nb": 2.8}, "neighbours": {"Nb": "4 Nb (1 at 2.80 and 3 at 3.21 Å), 9 Al (3 at 2.94 and 6 at 2.95 Å) and 3 Rh at 3.06 Å", "Rh": "6 Al at 2.49 Å and 6 Nb at 3.06 Å [icosahedron]", "Al": "2 Rh at 2.49 Å, 4 Al (2 at 2.56 and 2 at 2.64 Å) and 6 Nb (2 at 2.94 and 4 at 2.95 Å) [icosahedron]"}, "shortest_distances_of_other_pairs_Å": {"Rh–Rh": 3.94}, "lowest_mixture_of_other_formulas": [{"formula": "Nb2Al", "space_group": "P4_2/mnm", "share_of_atoms": 0.4, "formation_energy_eV_per_atom": -0.349, "structure_is_from": "the Materials Project"}, {"formula": "RhAl", "space_group": "Pm-3m", "share_of_atoms": 0.333, "formation_energy_eV_per_atom": -1.167, "structure_is_from": "the Materials Project"}, {"formula": "NbAl3", "space_group": "I4/mmm", "share_of_atoms": 0.267, "formation_energy_eV_per_atom": -0.481, "structure_is_from": "the Materials Project"}], "energy_above_that_mixture_meV_per_atom": -19}, "notes_on_the_results": {"notes": ["The relaxed crystal is itself among the listed phases, one built by analogy with a form of Nb₂IrAl₃.", "No lower state came from starting with parallel or opposed spins."]}, "run_times": {"relaxation_and_ground_state": ["The learned potential PET-MAD, first guess at the structure, which DFT may not use (12 atoms): 14 s on 4 vCPUs (AMD EPYC).", "r²SCAN single point, 10 runs (12 atoms): from 8 s (245 k-points, light settings) to 21 s (245 k-points, spin-polarised, light settings) on 4 vCPUs (AMD EPYC), summing to 2.2 min.", "r²SCAN single point, 2 runs (24 atoms, 120 k-points, spin-polarised, light settings): 18 s each on 16 vCPUs (AMD EPYC).", "r²SCAN relaxation (12 atoms, 245 k-points, 4 steps): 8 s on 16 vCPUs (AMD EPYC).", "r²SCAN single point with band energies (12 atoms, 320 k-points, bands at 129 k-points): 9 s on 16 vCPUs (AMD EPYC).", "Together these used 24 vCPU-minutes."]}}